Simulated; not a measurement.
{"series": "Core levels after adsorption of the carboxylic acids, RCOOH, on bare NiSi(010), in the setting Pnma, whose b is the shortest axis", "what_changes": "the group R", "about": "These values are gathered from the members' own records, and the series may have further members that aren't given here. A pair of members is compared in the methods that have both. The methods disagree on it if two put it in opposite orders, each by more than any stated margin, and it's otherwise too close to tell if one is within that margin. Signs are counted likewise. A percentage is null where the mean size is within the margin. Agreement between methods doesn't show that they're right.", "quantities": [{"quantity": "O 1s binding energy from the Fermi level, in eV", "methods_and_checks": ["Plane-wave PAW DFT in VASP 6.6.1, as the difference of total energies with and without a core hole, corrected on a surface for the hole's periodic images. Each functional takes the same structure, which r²SCAN+rVV10 in our DFT code relaxed, mostly from a learned potential's proposal. Each element's binding energies are tied to one measured line, so the functionals' agreement on their size shows little, and it's their changes between members that test them. The runs have a frozen core, and on our test molecules r²SCAN's 2p shifts of Al, Si, P and S were on average 6 to 7% larger than all-electron PySCF's, by up to 0.6 eV, and some metals' were off by as large a share or more. A small shift whose initial- and final-state parts nearly cancel can be off by a larger one. A member with unlike atoms of an element gives the sort that its note names. Unless the quantity names an element, that atom can be of another element from one member to the next, as the one that binds comes first. Outside metals each face has its own zero, its vacuum level, so a change of binding energy between faces includes that of their potentials, and spectra wouldn't show it as it stands. Members can differ in their site and coverage, and their own records have the known errors."], "members": [{"member": "HCOOH", "note": "1s of O in HCOOH, bonded to C, and to Si of the surface; its sort is unchecked against measurements", "r²SCAN": 531.68, "RPBE": 531.66, "PBEsol": 531.82}, {"member": "AcOH", "note": "1s of O in AcOH, bonded to C, and to Si of the surface; its sort is unchecked against measurements", "r²SCAN": 531.61, "RPBE": 531.59, "PBEsol": 531.75}, {"member": "EtCOOH", "note": "1s of O in EtCOOH, bonded to C, and to Si of the surface; its sort is unchecked against measurements", "r²SCAN": 531.35, "RPBE": 531.34, "PBEsol": 531.49}, {"member": "CF3COOH", "note": "1s of O in CF3COOH, bonded to C, and to Si of the surface; its sort is unchecked against measurements", "r²SCAN": 531.9, "RPBE": 531.84, "PBEsol": 532.0}], "agreement": {"margin": 0.1, "all methods": {"on_each_member's_sign": {"agree": 4, "disagree": 0}, "on_each_pair's_order": {"agree": 5, "disagree": 0, "too_close_to_tell": 1}}, "RPBE against r²SCAN": {"on_each_member's_sign": {"agree": 4, "disagree": 0}, "on_each_pair's_order": {"agree": 5, "disagree": 0, "too_close_to_tell": 1}, "mean_difference": -0.0275, "mean_absolute_difference_as_percent_of_the_mean_size": 0.0, "mean_absolute_difference_in_changes_between_members_as_percent_of_their_mean_size": 8.7}, "PBEsol against r²SCAN": {"on_each_member's_sign": {"agree": 4, "disagree": 0}, "on_each_pair's_order": {"agree": 5, "disagree": 0, "too_close_to_tell": 1}, "mean_difference": 0.13, "mean_absolute_difference_as_percent_of_the_mean_size": 0.0, "mean_absolute_difference_in_changes_between_members_as_percent_of_their_mean_size": 7.0}}}, {"quantity": "shift of the named atom's line from the free molecule's, in eV", "methods_and_checks": ["Plane-wave PAW DFT in VASP 6.6.1, as the difference of total energies with and without a core hole, corrected on a surface for the hole's periodic images. Each functional takes the same structure, which r²SCAN+rVV10 in our DFT code relaxed, mostly from a learned potential's proposal. Each element's binding energies are tied to one measured line, so the functionals' agreement on their size shows little, and it's their changes between members that test them. The runs have a frozen core, and on our test molecules r²SCAN's 2p shifts of Al, Si, P and S were on average 6 to 7% larger than all-electron PySCF's, by up to 0.6 eV, and some metals' were off by as large a share or more. A small shift whose initial- and final-state parts nearly cancel can be off by a larger one. A member with unlike atoms of an element gives the sort that its note names. Unless the quantity names an element, that atom can be of another element from one member to the next, as the one that binds comes first. Outside metals each face has its own zero, its vacuum level, so a change of binding energy between faces includes that of their potentials, and spectra wouldn't show it as it stands. Members can differ in their site and coverage, and their own records have the known errors."], "members": [{"member": "HCOOH", "note": "1s of O in HCOOH, bonded to C, and to Si of the surface; counted from free HCOOH's O bonded to C; its sort is unchecked against measurements", "RPBE": -2.6, "PBEsol": -2.41}, {"member": "AcOH", "note": "1s of O in AcOH, bonded to C, and to Si of the surface; counted from free AcOH's O bonded to C; its sort is unchecked against measurements", "RPBE": -1.97, "PBEsol": -1.78}, {"member": "EtCOOH", "note": "1s of O in EtCOOH, bonded to C, and to Si of the surface; counted from free EtCOOH's O bonded to C; its sort is unchecked against measurements", "RPBE": -2.07, "PBEsol": -1.91}, {"member": "CF3COOH", "note": "1s of O in CF3COOH, bonded to C, and to Si of the surface; counted from free CF3COOH's O bonded to C; its sort is unchecked against measurements", "RPBE": -2.9, "PBEsol": -2.75}]}, {"quantity": "C 1s binding energy from the Fermi level, in eV", "methods_and_checks": ["Plane-wave PAW DFT in VASP 6.6.1, as the difference of total energies with and without a core hole, corrected on a surface for the hole's periodic images. Each functional takes the same structure, which r²SCAN+rVV10 in our DFT code relaxed, mostly from a learned potential's proposal. Each element's binding energies are tied to one measured line, so the functionals' agreement on their size shows little, and it's their changes between members that test them. The runs have a frozen core, and on our test molecules r²SCAN's 2p shifts of Al, Si, P and S were on average 6 to 7% larger than all-electron PySCF's, by up to 0.6 eV, and some metals' were off by as large a share or more. A small shift whose initial- and final-state parts nearly cancel can be off by a larger one. A member with unlike atoms of an element gives the sort that its note names. Unless the quantity names an element, that atom can be of another element from one member to the next, as the one that binds comes first. Outside metals each face has its own zero, its vacuum level, so a change of binding energy between faces includes that of their potentials, and spectra wouldn't show it as it stands. Members can differ in their site and coverage, and their own records have the known errors."], "members": [{"member": "HCOOH", "note": "1s of C in HCOOH, bonded to H and 2 O, and to Si of the surface; its sort is unchecked against measurements", "r²SCAN": 286.76, "RPBE": 286.7, "PBEsol": 286.8}, {"member": "AcOH", "note": "1s of C in AcOH, bonded to 2 O and C, and to Si of the surface; its sort is unchecked against measurements", "r²SCAN": 286.84, "RPBE": 286.79, "PBEsol": 286.92}, {"member": "EtCOOH", "note": "1s of C in EtCOOH, bonded to 2 O and C, and to Si of the surface; its sort is unchecked against measurements", "r²SCAN": 286.68, "RPBE": 286.64, "PBEsol": 286.77}, {"member": "CF3COOH", "note": "1s of C in CF3COOH, bonded to 2 O and C, and to Si of the surface; its sort is unchecked against measurements", "r²SCAN": 287.3, "RPBE": 287.19, "PBEsol": 287.32}], "agreement": {"margin": 0.1, "all methods": {"on_each_member's_sign": {"agree": 4, "disagree": 0}, "on_each_pair's_order": {"agree": 4, "disagree": 0, "too_close_to_tell": 2}}, "RPBE against r²SCAN": {"on_each_member's_sign": {"agree": 4, "disagree": 0}, "on_each_pair's_order": {"agree": 4, "disagree": 0, "too_close_to_tell": 2}, "mean_difference": -0.065, "mean_absolute_difference_as_percent_of_the_mean_size": 0.0, "mean_absolute_difference_in_changes_between_members_as_percent_of_their_mean_size": 11.3}, "PBEsol against r²SCAN": {"on_each_member's_sign": {"agree": 4, "disagree": 0}, "on_each_pair's_order": {"agree": 4, "disagree": 0, "too_close_to_tell": 2}, "mean_difference": 0.0575, "mean_absolute_difference_as_percent_of_the_mean_size": 0.0, "mean_absolute_difference_in_changes_between_members_as_percent_of_their_mean_size": 12.9}}}, {"quantity": "shift from the substrate's own line, of a surface atom that the species has changed, in eV", "methods_and_checks": ["Plane-wave PAW DFT in VASP 6.6.1, as the difference of total energies with and without a core hole, corrected on a surface for the hole's periodic images. Each functional takes the same structure, which r²SCAN+rVV10 in our DFT code relaxed, mostly from a learned potential's proposal. Each element's binding energies are tied to one measured line, so the functionals' agreement on their size shows little, and it's their changes between members that test them. The runs have a frozen core, and on our test molecules r²SCAN's 2p shifts of Al, Si, P and S were on average 6 to 7% larger than all-electron PySCF's, by up to 0.6 eV, and some metals' were off by as large a share or more. A small shift whose initial- and final-state parts nearly cancel can be off by a larger one. A member with unlike atoms of an element gives the sort that its note names. Unless the quantity names an element, that atom can be of another element from one member to the next, as the one that binds comes first. Outside metals each face has its own zero, its vacuum level, so a change of binding energy between faces includes that of their potentials, and spectra wouldn't show it as it stands. Members can differ in their site and coverage, and their own records have the known errors."], "members": [{"member": "HCOOH", "note": "2p3/2 of surface Ni bonded to 4 Si, and to O of the species; its sort is unchecked against measurements", "r²SCAN": -0.98, "RPBE": -0.96, "PBEsol": -0.95}, {"member": "AcOH", "note": "2p3/2 of surface Ni bonded to 4 Si, and to O of the species; its sort is unchecked against measurements", "r²SCAN": -0.96, "RPBE": -0.94, "PBEsol": -0.93}, {"member": "EtCOOH", "note": "2p3/2 of surface Ni bonded to 4 Si, and to O of the species; its sort is unchecked against measurements", "r²SCAN": -0.91, "RPBE": -0.9, "PBEsol": -0.89}, {"member": "CF3COOH", "note": "2p3/2 of surface Ni bonded to 4 Si, and to O of the species; its sort is unchecked against measurements", "r²SCAN": -0.96, "RPBE": -0.95, "PBEsol": -0.94}], "agreement": {"margin": 0.1, "all methods": {"on_each_member's_sign": {"agree": 4, "disagree": 0}, "on_each_pair's_order": {"agree": 0, "disagree": 0, "too_close_to_tell": 6}}, "RPBE against r²SCAN": {"on_each_member's_sign": {"agree": 4, "disagree": 0}, "on_each_pair's_order": {"agree": 0, "disagree": 0, "too_close_to_tell": 6}, "mean_difference": 0.015, "mean_absolute_difference_as_percent_of_the_mean_size": 1.6, "mean_absolute_difference_in_changes_between_members_as_percent_of_their_mean_size": null}, "PBEsol against r²SCAN": {"on_each_member's_sign": {"agree": 4, "disagree": 0}, "on_each_pair's_order": {"agree": 0, "disagree": 0, "too_close_to_tell": 6}, "mean_difference": 0.025, "mean_absolute_difference_as_percent_of_the_mean_size": 2.6, "mean_absolute_difference_in_changes_between_members_as_percent_of_their_mean_size": null}}}]}